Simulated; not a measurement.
{"material": "amorphous Zr₆₇Hf₃₃ oxide", "nominal_atomic_percent": {"Hf": 11.0, "O": 66.67, "Zr": 22.33}, "how_its_cells_were_made": "The learned potential PET-MAD-S 1.6 cooled 6 melts of about 100 atoms (starting temperature 4200 to 4500 K) at 93 to 99 K/ps, with its pressure corrected to DFT's, to 45% of their starting temperature, and then to 300 K in a few ps. VASP, in r²SCAN+rVV10 without spin, then relaxed each glass's atoms and volume at 0 K. Springs kept the hot anions from pairing. So fast a quench leaves more disorder than a real glass has, and the composition may really crystallise or unmix.", "cell": "Number 1 of 6. One cell's values scatter about the glass's.", "atoms_in_the_cell": {"Hf": 11, "O": 66, "Zr": 22}, "structure": {"method": "A learned potential's quench, last relaxed in r²SCAN+rVV10 by our DFT code.", "cubic_cell_side_angstrom": 10.707, "positions_angstrom": {"Hf": [[2.48, 3.24, 4.88], [4.69, 1.0, 10.35], [0.33, 4.21, 7.23], [5.3, 4.34, 10.29], [0.17, 0.67, 0.17], [0.16, 7.5, 8.05], [5.27, 9.69, 8.17], [10.51, 9.02, 2.82], [9.09, 7.96, 0.16], [1.48, 6.75, 0.14], [2.63, 9.26, 5.58]], "O": [[5.36, 8.89, 2.11], [3.63, 2.48, 6.35], [9.48, 8.62, 6.73], [0.99, 2.41, 6.33], [7.07, 8.54, 0.24], [9.18, 3.78, 6.3], [6.81, 9.71, 4.07], [5.55, 6.63, 3.34], [7.22, 0.98, 1.95], [1.81, 7.68, 6.59], [8.93, 4.45, 2.23], [6.18, 5.21, 8.71], [1.09, 10.25, 1.67], [1.18, 5.69, 8.4], [3.2, 7.6, 4.4], [10.18, 6.57, 9.81], [9.21, 1.96, 4.27], [3.82, 4.77, 4.28], [6.72, 2.46, 8.33], [1.62, 10.68, 6.59], [8.26, 6.13, 0.48], [4.66, 6.03, 6.59], [4.29, 0.75, 8.09], [6.13, 4.15, 3.0], [10.47, 6.13, 6.35], [10.53, 7.43, 4.17], [3.29, 7.24, 0.98], [9.36, 10.19, 3.99], [2.18, 4.93, 6.28], [9.26, 0.58, 6.49], [8.13, 6.15, 7.28], [1.45, 0.51, 9.38], [4.33, 9.71, 10.06], [0.15, 7.72, 1.25], [9.68, 4.1, 8.8], [1.92, 5.96, 2.76], [3.47, 5.27, 9.61], [1.87, 7.85, 9.21], [7.64, 3.81, 10.27], [6.62, 7.36, 5.53], [5.83, 2.54, 0.55], [1.33, 1.75, 3.88], [6.21, 1.75, 4.64], [9.72, 2.38, 0.54], [1.44, 3.14, 8.72], [4.51, 9.08, 6.4], [1.74, 1.88, 0.98], [6.41, 3.86, 6.21], [0.62, 4.35, 4.4], [9.16, 0.73, 9.47], [7.06, 8.74, 8.15], [6.7, 0.2, 6.8], [3.78, 10.15, 4.07], [0.88, 4.82, 0.46], [9.31, 9.89, 1.16], [4.76, 7.64, 8.79], [6.49, 0.33, 9.78], [5.64, 5.95, 0.84], [7.99, 5.51, 4.38], [8.35, 7.83, 2.53], [3.7, 2.27, 3.52], [1.2, 9.83, 4.18], [3.92, 2.71, 9.58], [3.77, 4.08, 1.22], [9.79, 8.94, 9.21], [4.28, 0.76, 1.59]], "Zr": [[9.4, 3.9, 4.2], [6.28, 6.9, 7.56], [1.49, 6.31, 4.73], [0.17, 0.7, 5.17], [7.78, 1.8, 10.62], [7.84, 4.11, 7.91], [7.32, 9.64, 2.03], [5.52, 2.23, 2.68], [3.83, 5.71, 2.39], [7.81, 0.54, 4.95], [2.58, 0.58, 2.74], [2.25, 3.46, 10.6], [9.54, 4.56, 0.12], [5.02, 8.03, 0.26], [5.72, 5.25, 4.96], [8.87, 7.14, 5.51], [8.58, 10.14, 8.02], [3.05, 6.3, 7.91], [7.4, 5.86, 2.28], [5.16, 8.52, 4.2], [5.59, 2.01, 6.72], [2.27, 1.51, 7.86]]}}, "density": {"method": "The volume that VASP's r²SCAN+rVV10 gave after the learned potential's quench.", "known_error": "It was 4% from the measured density (root mean square) in 45 oxide glasses and dense films.", "g_per_cm3": 6.8}, "thermal_conductivity": {"method": "Calculated by the harmonic theory of Allen and Feldman, in r²SCAN+rVV10 without spin, by our plane-wave PAW DFT code. That relaxed the cell's atoms again at its volume, to 0.003 eV/Å, and found its force constants by perturbation theory, at 500 eV and Γ. They were interpolated to 4×4×4 wavevectors, with the long-ranged forces of the Born charges. A mode's diffusivity sums its couplings to the others by the heat flux, and we gave that sum's delta function a Gaussian's standard deviation of 1.1 meV, which is four spacings of the lower half of the modes. The modes have Bose–Einstein statistics, and the structure is frozen at every temperature. Anharmonicity, the long free paths of sound waves, any electrons' heat and a film's interfaces are left out.", "known_error": "It usually reads low, and it failed its check on films. For about 55 bulk oxide glasses at room temperature, it gave a median 0.8 of the measured value, and 0.65 to 1.1 for eight in ten. About a quarter of those were measured as diffusivities, which we multiplied by our own heat capacities. For 19 oxide and nitride films the median was 0.8 too, but that range was 0.5 to 1.6, and it predicted the changes between one laboratory's films no better than assuming none. In–Zn and In–Ga–Zn oxides read 0.45 to 0.75, and no oxide of Hf or Zr could be checked. Other temperatures are nearly unchecked, and the cold values can be much lower still, as Si₃N₄'s was at 100 K.", "cautions": ["Some of these results are doubtful; see the notes after them."], "at_300_k_w_per_m_k": 0.969, "along_x_y_and_z_at_300_k_w_per_m_k": [1.03, 0.928, 0.944], "by_temperature_w_per_m_k": {"100 K": 0.452, "150 K": 0.648, "200 K": 0.793, "250 K": 0.896, "300 K": 0.969, "400 K": 1.06, "500 K": 1.11, "600 K": 1.14}, "notes_on_the_results": {"cautions": ["In this cell, some interpolated modes away from Γ are imaginary, and are left out."]}}, "dielectric_response": {"method": "Perturbation theory in r²SCAN+rVV10 by our DFT code, on a shifted 2×2×2 mesh, with the ions' part from the harmonic modes at Γ. One soft mode can dominate that part in a cell.", "known_error": "These weren't themselves checked against measurements. In 356 oxide cells both constants were a median 2% above those of a method in VASP, whose static constant erred by about 25% against measured oxides. That one was 1.6 to 1.8 times too high for five of nine films with much La or Zr, and only 0.4 to 0.6 of the four highest measured constants, those of Nb₂O₅, SrTa₂O₆, LaLuO₃ and a bismuth borate.", "electronic_dielectric_constant": 4.63, "static_dielectric_constant": 22.1, "mean_born_charges_e": {"Hf": 5.02, "O": -2.56, "Zr": 5.17}}, "run_times": ["r²SCAN+rVV10 relaxation, perturbation theory with a field and Allen–Feldman sums in our DFT code (99 atoms): 642 s on 16 vCPUs (AMD EPYC)."]}